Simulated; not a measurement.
{"material": "A free film of α-PbO₂-type (Pbcn) GeO2 with (001) faces, 2 layers of cations thick, at its crystal's own lattice, bare", "series": ["A free film of a compound in the phase α-PbO₂-type (Pbcn) with (001) faces, 2 layers of cations thick, at its crystal's own lattice, bare. What changes is the compound.", "A free film of α-PbO₂-type (Pbcn) GeO2 with (001) faces, at its crystal's own lattice, bare. What changes is the thickness."], "method": "Plane-wave PAW DFT in VASP 6.6.1, with static nuclei and a 600 eV cutoff, on a neutral periodic film of Ge4O8 with 14 Å of vacuum and a dipole correction. It was cut from the crystal's r²SCAN+rVV10 structure (indexed on a cell of 4.305, 5.324 and 4.773 Å at 90.0°, 90.0° and 90.0°), with a face of 4.305 × 5.324 Å at 90.0°. Energies are on a 2×3 k-mesh that is shifted off Γ. Levels are on a 4×4 one with Γ, which can miss a band's edge, and so are HSE06's energies, as differences from r²SCAN+rVV10's. One-shot HSE06 is HSE06's energy and levels on r²SCAN+rVV10's orbitals, without self-consistency. There is no vibrational energy, substrate or electrode. The learned potential PET-MAD, with an electrostatic term of ours, relaxed 251 arrangements of a face on 1 cut between the layers of cations, with the inside held, and then 17 whole films. It also relaxed 9 starts made from the forms that like films take at another thickness or strain, in a smaller cell or in a like compound. With steps from PET-MAD, r²SCAN+rVV10 relaxed 2 structures, and this is the lowest. The others ended +0.00 eV from it. One that only DFT keeps may have little or no barrier against leaving its phase. No larger cell was searched, and no other phase unless this film or a like one fell into it. Every atom was free, with no symmetry. The other functionals' values are single points on that structure and on its crystal's. By our own marks, a film keeps its phase if at most a twentieth of its middle layers' bonds break, as few are new, and as vectors they lie within 0.35 Å of the crystal's on average. A bond that moves by over 1.2 Å counts as broken.", "known_errors": ["r²SCAN+rVV10's bare surface energies, as means over Wulff shapes, against 17 measured on oxides, nearly all by calorimetry on powders: 28% off on average (our mark is 25%), and 7 are too large in size; the changes between them are 79% off (mark 50%), and 37 of 49 go the right way. This missed our marks. The measurements disagree too: monoclinic ZrO2 has 3.45 J/m² by its heat of solution (Radha et al., 2009), and 1.93 by that of adsorbing water (Drazin and Castro, 2015).", "r²SCAN+rVV10's shifts of the outer atoms, against 18 from diffraction on TiO2, Al2O3, MgO and ZnO: 64% off on average (our mark is 40%), and 12 are too large in size; 16 of 18 have the right sign. This missed our marks.", "The crystals' ionisation energies in HSE06, one-shot or self-consistent, against 9 from photoemission on oxides and GaN: 7% off on average (our mark is 10%), and 3 are too large in size; the changes between them are 71% off (mark 50%), and 24 of 27 go the right way. This missed our marks.", "A search with twice the effort, from another seed, found a lower form, by over 0.02 J/m², in 0 of 40 bare films that keep their phase. The largest gain was 0.00 J/m², or 0% of their mean surface energy.", "The records give the forms so found, but a film with no such start may have missed as much.", "In PBEsol, Quantum ESPRESSO's energies for each area differ from VASP's by 1.1% on average, in 82 of our bare films.", "On average over the 15 of our bare GeO2 films that had both, one-shot HSE06 differs from self-consistent HSE06 by 0.5% in the energy for each area, +0.01 eV (+0.1%) in the ionisation energy and -0.02 eV (-0.6%) in the gap."], "doubts": ["Some of these results are doubtful; see the notes after them."], "thickness_at_the_crystal's_density_nm": 0.48, "r²SCAN+rVV10_phase": "Of the 12 bonds that its middle has as cut, it has broken 4, and it has made 0 new. As vectors they lie 0.94 Å from the crystal's. The coordination there is 4.0. So it has left its phase, as it was cut.", "energies": {"about": "The film's energy over that of its crystal, for the area of its two faces, so it's their mean.", "excess_energy_J_per_m2": {"r²SCAN+rVV10": 1.283, "r²SCAN": 1.021, "PBEsol": 0.884, "LDA": 1.196, "one-shot HSE06": 0.743, "HSE06": 0.74, "spread_as_percent_of_the_main_value": 42}, "the_compound's_usual_phase": "rutile (P4₂/mnm)", "the_film's_energy_over_that_phase's_crystal_meV_per_cation": {"r²SCAN+rVV10": 1017.2, "r²SCAN": 839.0, "PBEsol": 730.2, "LDA": 946.5, "one-shot HSE06": 646.6, "HSE06": 643.8}, "its_own_crystal's_part_of_that_meV_per_cation": {"r²SCAN+rVV10": 99.7, "r²SCAN": 108.8, "PBEsol": 98.0, "LDA": 91.3, "one-shot HSE06": 115.0, "HSE06": 114.9}}, "r²SCAN+rVV10_stress": {"about": "The film's stress beyond its crystal's, as the mean of its two faces. It's positive where a face would shrink, and x is along the cell's first axis.", "excess_stress_N_per_m": {"xx": -2.29, "yy": -7.08, "xy": 0.0}}, "levels_eV": {"the_top's_vacuum_over_the_bottom's": {"r²SCAN+rVV10": 0.0, "r²SCAN": 0.0, "PBEsol": 0.0, "LDA": 0.0, "HSE06": 0.0}, "about_the_edges": "Against the vacuum beside each face. The film's own edges are its last filled and first empty levels, wherever in the film they lie.", "the_film's_own_edges": {"r²SCAN+rVV10": {"top": {"ionisation_energy": 8.64, "electron_affinity": 4.55}, "bottom": {"ionisation_energy": 8.64, "electron_affinity": 4.55}, "gap": 4.09}, "one-shot HSE06": {"top": {"ionisation_energy": 9.47, "electron_affinity": 4.17}, "bottom": {"ionisation_energy": 9.47, "electron_affinity": 4.17}, "gap": 5.3}, "HSE06": {"top": {"ionisation_energy": 9.51, "electron_affinity": 4.17}, "bottom": {"ionisation_energy": 9.5, "electron_affinity": 4.17}, "gap": 5.33}}}, "r²SCAN+rVV10_structure": {"about": "Coordinations are Hoppe's effective ones, with their weighted bond lengths. An anion's charge is Bader's, with its hydrogens'. A face's anions are those down to 1.2 Å under its outer layer of cations.", "space_group_within_0.05_A": "P2_1/c", "its_cut_leaves_two_like_faces": true, "the_crystal": {"coordination": 6.0, "bond_A": 1.89, "bader_charge_e": 2.59, "anions": ["8 O on 3 cations at 1.89 Å, -1.29 e"]}, "layers_of_cations_from_the_top": {"coordination": [4.0, 4.0], "bond_A": [1.754, 1.754], "bader_charge_e": [2.48, 2.48]}, "spacings_between_them_A": [2.171], "their_changes_from_the_crystal's_percent": [-9.0], "each_face's_anions_and_any_foreign_ones_inside": {"top": ["4 O on 2 cations at 1.76 Å, -1.24 e"], "bottom": ["4 O on 2 cations at 1.76 Å, -1.24 e"]}, "cell_A": [[4.305, 0.0, 0.0], [0.0, 5.324, 0.0], [0.0, 0.0, 18.2]], "fractional_positions": {"O": "0.2674 0.4870 0.6145; 0.2275 0.9870 0.6145; 0.7428 0.1724 0.5310; 0.7522 0.6724 0.5310; 0.2428 0.3251 0.4690; 0.2522 0.8251 0.4690; 0.7275 0.5102 0.3855; 0.7674 0.0103 0.3855", "Ge": "0.3604 0.2312 0.5596; 0.1347 0.7312 0.5596; 0.8604 0.2660 0.4404; 0.6346 0.7660 0.4403"}}, "notes_on_the_results": {"doubts": ["This film has left the phase that it was cut from, so its values are those of what it became, and its energy for each area isn't that phase's surface energy. "]}, "run_times": ["a crystal's r²SCAN+rVV10 relaxation in VASP, with steps from PET-MAD, 2 runs (6 to 12 atoms): 347 to 884 s each on 16 vCPUs (AMD EPYC).", "a search of the faces with the learned potential PET-MAD, 2 runs (12 atoms): 70 to 162 s each on 16 vCPUs (Intel Xeon).", "a film's r²SCAN+rVV10 relaxation in VASP, with steps from PET-MAD, 2 runs (12 atoms): 307 to 1,769 s each on 8 vCPUs (AMD EPYC, Intel Xeon).", "relaxations with the learned potential PET-MAD, 2 runs (12 atoms): 24 to 42 s each on 8 vCPUs (AMD EPYC, Intel Xeon).", "a film's single points in VASP, in r²SCAN+rVV10, r²SCAN, PBEsol and the LDA, with Bader's charges by critic2 (12 atoms): 495 s on 8 vCPUs (AMD EPYC).", "a film's one-shot HSE06 single point in VASP, after one in r²SCAN+rVV10 (12 atoms): 300 s on 16 vCPUs (AMD EPYC).", "a film's HSE06 single point in VASP, after one in r²SCAN+rVV10 (12 atoms): 1,512 s on 16 vCPUs (AMD EPYC).", "a crystal's single points in VASP, in r²SCAN+rVV10, r²SCAN, PBEsol and the LDA, with Bader's charges by critic2 (12 atoms): 314 s on 8 vCPUs (AMD EPYC).", "a crystal's one-shot HSE06 single point in VASP, after one in r²SCAN+rVV10, 3 runs (6 to 12 atoms): 287 to 1,395 s each on 16 vCPUs (AMD EPYC, Intel Xeon).", "a crystal's HSE06 single point in VASP, after one in r²SCAN+rVV10, 3 runs (6 to 12 atoms): 4,934 to 8,954 s each on 32 vCPUs (AMD EPYC).", "a crystal's single points in VASP, in r²SCAN+rVV10, r²SCAN, PBEsol and the LDA, with Bader's charges by critic2, 2 runs (6 to 12 atoms): 267 to 441 s each on 16 vCPUs (AMD EPYC)."]}